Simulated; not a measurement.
{"formula": "Tl2NpPuS4", "space_group": "P2/m", "property": "orbital make-up of the electronic states", "method": {"name": "r²SCAN+rVV10, with Löwdin's projections of the states", "program": "our DFT code", "known_error": "In our tests on 61 crystals, our DFT code and VASP agreed within 0.05 eV on a centre and 1 point on a share nine times in ten, but another choice of orbitals often changes a share by 10 to 60% of itself, and typically moves a centre by 0.1 eV, or by 0.3 for an early metal's d and 0.7 for a metal's p."}, "notes": ["Our DFT code projects the states on free atoms' orbitals, made orthogonal by Löwdin's method, and our own script averages over energy, so counts and shares are approximate.", "A shell's centre is the mean energy of the middle 80% of its filled states, over all its element's atoms, and its marks are the means around their 10% and 90% points. Its count includes its share of the bonds, so a formally empty shell has one too.", "Energies are from the valence-band top, and states are counted down to −12 eV, or −17 for Tl 6s, Tl 6p, Np 6d, Pu 6d and S 3p. A shell may have gaps between its marks, so its centre is a mean and needn't be a level. Weight in a distant band can pull a mark far out, and the centre too.", "In reality the 5f states of Np and Pu are much changed by spin–orbit coupling and by correlation, which are left out, so their figures are only a rough guide.", "The shares of the highest filled and the lowest empty state are means over any states that are degenerate with them. Those within 0.3 eV can differ, since a flatter band nearby can outweigh that state.", "The rest of the states lies in shells that aren't named, such as most elements' outer s, or in no orbital, as between the atoms. Most metals' empty p shells aren't projected on, so their neighbours' counts and shares take in part of that weight.", "The d shells of Np and Pu are wide enough to take in part of the neighbours' states, so their weight in the filled states can be too high.", "These states are calculated without spin–orbit coupling, which would split Tl 6p.", "The remaining notes are on the crystal's structure and ground state.", "A partly filled 5f shell has several states in r²SCAN, and a calculation can end in one that is up to 0.1 eV per atom above the lowest, with another gap and another ranking of the magnetic orders.", "The ground state's moments on neptunium and plutonium are the spins alone, without the orbital moments that spin–orbit coupling brings. The real moments on neptunium and plutonium, and their order, may be quite different, or they may vanish.", "r²SCAN puts the filled 5f levels of neptunium and plutonium too high and the empty ones too low, so the real gap may be much wider than r²SCAN's.", "The ground state's two gaps alone don't show whether spin–orbit coupling has inverted the bands.", "With spin–orbit coupling a gap in r²SCAN+rVV10 is usually too narrow, unless the bands are inverted, so it needn't be nearer the real one than the gap without.", "r²SCAN+rVV10 can choose the wrong magnetic order, or give one to a crystal that really has none."], "caution": "The crystal's structure or ground state is in some doubt; see the notes after the results.", "structure": {"cell": {"a": 7.09, "b": 4.128, "c": 7.763, "beta": 107.96}, "sites": [["Tl", "1a", 0, 0, 0], ["Tl", "1e", 0.5, 0.5, 0], ["Np", "1f", 0, 0.5, 0.5], ["Pu", "1g", 0.5, 0, 0.5], ["S", "2m", 0.2349, 0, 0.7027], ["S", "2n", 0.2656, 0.5, 0.298]], "relaxed_in": "r²SCAN+rVV10", "starting_structure": "a calculated one from the Alexandria database"}, "values": {"filled_shells": {"Tl 6s": {"electrons_per_atom": 1.9, "centre_eV": -5.3, "lower_mark_eV": -6.9, "upper_mark_eV": -2.2}, "Tl 6p": {"electrons_per_atom": 0.9, "centre_eV": null, "lower_mark_eV": null, "upper_mark_eV": -2.6}, "Np 6d": {"electrons_per_atom": 1.9, "centre_eV": null, "lower_mark_eV": null, "upper_mark_eV": -2.2}, "Np 5f": {"electrons_per_atom": 4.2, "centre_eV": -0.76, "lower_mark_eV": -2.3, "upper_mark_eV": -0.4}, "Pu 6d": {"electrons_per_atom": 2.0, "centre_eV": null, "lower_mark_eV": null, "upper_mark_eV": -2.2}, "Pu 5f": {"electrons_per_atom": 5.3, "centre_eV": -1.03, "lower_mark_eV": -2.5, "upper_mark_eV": -0.5}, "S 3p": {"electrons_per_atom": 4.5, "centre_eV": -3.38, "lower_mark_eV": -4.9, "upper_mark_eV": -2.3}}, "shares_within_0.3_eV_of_the_valence_band_top_percent": {"Np 5f": 65, "Pu 5f": 15, "S 3p": 14, "Np 6d": 2, "Pu 6d": 2, "Tl 6p": 1, "the rest": 1}, "shares_within_0.3_eV_of_the_conduction_band_bottom_percent": {"Pu 5f": 84, "S 3p": 4, "Np 6d": 4, "Tl 6p": 3, "Np 5f": 3, "Pu 6d": 1, "the rest": 1}, "shares_of_the_highest_filled_state_percent": {"Np 5f": 72, "S 3p": 20, "Pu 5f": 6, "Tl 6p": 1, "the rest": 1}, "shares_of_the_lowest_empty_state_percent": {"Pu 5f": 94, "Np 6d": 4, "Tl 6p": 1, "S 3p": 1, "the rest": 1}}, "ground_state": {"method": "r²SCAN+rVV10", "program": "our DFT code", "energy_above_hull_meV_per_atom": 0, "magnetic_order": "antiferromagnetic", "kind_of_order_is_decided_in_this_method": false}, "notes_on_the_results": {"notes": ["Part of Tl 6p lies far down, among the s bands, which pull its lower mark down to −13.0 eV, and can pull its centre too, which comes out at −5.16 eV, so neither is given as a value.", "Part of Np 6d lies far down, among the s bands, which pull its lower mark down to −13.2 eV, and can pull its centre too, which comes out at −5.01 eV, so neither is given as a value.", "Part of Pu 6d lies far down, among the s bands, which pull its lower mark down to −13.2 eV, and can pull its centre too, which comes out at −5.46 eV, so neither is given as a value.", "The remaining notes are on the crystal's structure and ground state.", "The magnetic order is undecided, since the lowest states are too close to rank with confidence."]}, "run_times": {"this_property": ["Our DFT code, r²SCAN+rVV10 single point with density of states (16 atoms, 84 k-points, 448-point k-mesh for the density of states, spin-polarised): 7.8 min on 16 vCPUs (Intel Xeon)."]}}